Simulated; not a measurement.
{"formula": "BaPbMgBr6", "space_group": "P-31c", "property": "electric field gradients and quadrupole couplings", "method": {"name": "r²SCAN+rVV10", "program": "dft", "known_error": "In our tests on 74 crystals, 83 quadrupole couplings of various elements lay typically 10% from the measured ones, and within 25% four times in five, though small ones can be far off."}, "notes": ["The gradients are for atoms at rest. Vzz is the tensor's principal value of largest size. A coupling is the size of eQVzz/h, for the isotope's tabulated quadrupole moment Q (Stone, IAEA, INDC(NDS)-0833, 2021).", "Spin–orbit coupling is left out, which can move the gradients at and beside Pb. In our tests it moved some heavy elements' by next to nothing, and Bi's in Bi₂Se₃ by over half.", "We haven't compared a gradient at Pb with measurement, so the known error doesn't cover it.", "The remaining notes are on the crystal's structure and ground state.", "Without spin–orbit coupling, the gap in r²SCAN+rVV10 of a halide of Tl or Pb is typically about 10% too narrow.", "With spin–orbit coupling a gap in r²SCAN+rVV10 is usually too narrow, so it needn't be nearer the real one than the gap without."], "values": {"sites": {"Ba": {"Vzz_1e21_V_per_m2": 0.79, "asymmetry": 0.0, "isotope": "137Ba", "quadrupole_coupling_size_MHz": 4.5, "highest_NQR_line_MHz": 2.25}, "Pb": {"Vzz_1e21_V_per_m2": 4.76, "asymmetry": 0.0}, "Mg": {"Vzz_1e21_V_per_m2": -0.064, "asymmetry": 0.0, "isotope": "25Mg", "quadrupole_coupling_size_MHz": 0.307, "highest_NQR_line_MHz": 0.092}, "Br": {"Vzz_1e21_V_per_m2": -12.9, "asymmetry": 0.08, "Vzz_axis": "at 84° to its shortest bond (to Mg)", "isotope": "79Br", "quadrupole_coupling_size_MHz": 96.0, "highest_NQR_line_MHz": 48.1}}}, "structure": {"cell": {"a": 7.384, "c": 13.366}, "sites": [["Ba", "2b", 0, 0, 0], ["Pb", "2c", "1/3", "2/3", 0.25], ["Mg", "2d", "2/3", "1/3", 0.25], ["Br", "12i", 0.0342, 0.3795, 0.6316]], "relaxed_in": "r²SCAN+rVV10", "starting_structure": "a calculated one from the Alexandria database"}, "ground_state": {"method": "r²SCAN+rVV10", "program": "dft", "energy_above_hull_meV_per_atom": 71, "magnetic_order": "none"}, "notes_on_the_results": {"notes": ["Among the atoms of Br, Vzz lies along 6 different directions.", "By Löwdin's projections, Br's p orbital along the axis of Vzz holds 1.92 electrons, and the two across it 1.81 each on average. These counts move charge from anions to cations, so they compare only between sites with like neighbours, and to about 0.03 electron. In our tests an imbalance of under 0.2 electron followed the gradient poorly."]}, "run_times": {"this_property": ["r²SCAN+rVV10 single point with electric field gradients (18 atoms, 75 k-points): 17 s on 16 vCPUs (Intel Xeon).", "r²SCAN+rVV10 single point (18 atoms, 75 k-points): 14 s on 16 vCPUs (Intel Xeon).", "Together these used 8.3 vCPU-minutes."]}}